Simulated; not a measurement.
{"step": "NH3* + O* → NH2* + OH*", "face": "MnP-type RhSi(011)", "about": "Part of a network of reactions for the thermal atomic layer deposition of RhSi on itself. The slab was cut from the crystal at rev-vdW-DF2's lattice (a = 5.570, b = 3.107, c = 6.393 Å), and is 7.0 Å thick, with its lowest 50% of atoms held and Si outermost. In rev-vdW-DF2 it had the lowest surface energy of 38 endings of 9 low-index faces that aren't polar, each in its smallest cell, at chemical potentials midway between those of the film's equilibria with its two neighbouring solids. In rev-vdW-DF2's tests of this slab with Cl, CO and an adatom, a finer k-mesh than the energies' moved an energy of adsorption by up to 0.02 eV (1.2%), and more held layers by 0.05 eV (3.8%), where the percentages are of those energies' mean size. The film is taken to be this form of the crystal, though it may grow in another, or be amorphous.", "method": "Plane-wave PAW DFT in our DFT code. rev-vdW-DF2 made the structures and vibrations, from starts that learned potentials proposed, and r²SCAN+rVV10, optB88-vdW and RPBE are single points on those structures. optB88-vdW is close kin to rev-vdW-DF2, so their agreement shows little, and RPBE has no dispersion, so it binds large fragments too weakly. A star marks what is adsorbed. Each fragment is alone in its cell on a clean face, where a film that grows is crowded and rough. Energies are electronic, with no zero-point energy unless they say so. The slab is Rh48Si48, with its lowest 48 atoms held, in a cell of 1.58 nm² by 22.5 Å, with a dipole correction. Its k-mesh is 2×2 shifted for structures and 2×2 shifted for energies, which are extrapolated from a Gaussian smearing of 0.2 eV. Each energy had a search for lower electronic states. rev-vdW-DF2's also tested for a magnet, and the other methods have spin only where it found one. Wavenumbers are with the slab held still, so by the reduced mass the stretch of a bond to one of its atoms is too low, by up to about half where that atom is much the lighter. Reactants and products are each at their lowest found, and apart, from runs that aren't among those timed here. Atoms count as bonded within 1.22 times the sum of their covalent radii plus 0.1 Å, and hollows of different stacking aren't told apart.", "search": "The learned potential PET-MAD began 18 scans and 40 guesses with the bonds half made, and refined the lowest, which it also tried at 24 other places. Another learned potential climbed from 32 copies of the lowest tops. DFT tried 1 of the lowest paths, and a lower one may exist. Moves between sites and conformers are taken to be faster than the step. One calculator jumped between all these structures, which is the likely cause of any warning on its trajectory's energy.", "known_errors": ["Against 15 barriers of small molecules on Ru, Rh, Ir and NiAl, derived from measurements (three are those of functionals that match molecular beams, one of them RPBE), the mean absolute error was 0.41 eV (46% of the mean size) in rev-vdW-DF2, 0.50 (55%) in r²SCAN+rVV10, 0.35 (39%) in optB88-vdW and 0.16 (18%) in RPBE. On average rev-vdW-DF2 put the 7 from the gas 0.56 eV (77%) too low, the 5 splittings on the surface 0.29 eV (31%) too low and the 3 recombinations 0.28 eV (22%) too high. In rev-vdW-DF2, 29 differences between them of over 0.2 eV (0.87 on average) were 58% off, and 86% had the right sign. So rev-vdW-DF2 missed our pass mark (0.2 eV and 25%, with differences under 50% off and 85% right in sign). RPBE met it. Trends between faces are barely tested. No measured case had a halogen, a precursor or a large ligand, or was on Mo or a silicide.", "A random 162 steps were searched again on PET-MAD alone, about three times as hard and from another seed. In rev-vdW-DF2 its top was over 0.1 eV lower (about 14% of a typical barrier) in 24, and that much higher in 11. Only 10 of the lower ones were converged saddles that lead to the products, and those were at most 0.5 eV lower.", "As a test of the program alone, VASP made r²SCAN+rVV10 single points on the same structures for 1099 steps of smaller fragments without spin. Its barriers differed from our DFT code's by a mean 0.004 eV (0.6% of their mean size), and by at most 0.03."], "outcome": "The top is a saddle that was converged on DFT's forces, with a negative curvature along its mode. DFT relaxations from its two sides gave the structures before and after it. Those could stop at 0.05 eV/Å, so either may be a shelf and no true minimum.", "top_above_the_reactants_eV": {"rev-vdW-DF2": -0.58, "r²SCAN+rVV10": -0.56, "optB88-vdW": -0.61, "RPBE": -0.63, "range": "0.07 eV, 12% of their mean size (0.05 eV without RPBE)"}, "reaction_energy_eV": {"rev-vdW-DF2": -1.1, "r²SCAN+rVV10": -1.21, "optB88-vdW": -1.13, "RPBE": -1.22, "range": "0.12 eV, 10% of their mean size (0.11 eV without RPBE)", "signs": "agree"}, "rates": {"about": "By transition-state theory, at kT/h over the highest in free energy of the top and the two sides, with no tunnelling, diffusion or count of equivalent paths. Where two fragments meet, a constant is per site, and is to be multiplied by both coverages. The adsorbate's atoms vibrate harmonically on a rigid slab, with imaginary modes and those under 50 cm⁻¹ raised to that, which understates the entropy of what is loosely bound.", "°C": [200, 300, 400], "forward": "In every method its free energy only falls, so it's at the theory's ceiling of kT/h, about 1e13 per s.", "backward": {"rev-vdW-DF2_zero_point_change_to_the_top_eV": -0.01, "rev-vdW-DF2_prefactor_over_the_top_at_300_°C_per_s": "5.6e+11", "log10_rate_constant_per_s": {"rev-vdW-DF2": [0.4, 2.6, 4.2], "r²SCAN+rVV10": [-0.8, 1.6, 3.3], "optB88-vdW": [0.1, 2.4, 3.9], "RPBE": [-0.9, 1.5, 3.2], "range": [1.3, 1.1, 1.0], "range_without_RPBE": [1.2, 1.0, 0.9]}}}, "in_rev-vdW-DF2": {"apart": {"NH3*": "N to 1 Si", "O*": "O to 1 Rh and 1 Si", "NH2*": "N to 1 Si", "OH*": "O to 1 Si"}, "along_the_path": {"before": {"eV_against_the_top_on_the_structures_mesh": 0.0, "parting_N1–H4_Å": 1.14, "forming_H4–O5_Å": 1.49, "bonded": "N to 1 Si; O to 1 Si"}, "top": {"eV_against_the_top_on_the_structures_mesh": 0.0, "parting_N1–H4_Å": 1.17, "forming_H4–O5_Å": 1.43, "bonded": "N to 1 Si; O to 1 Si"}, "after": {"eV_against_the_top_on_the_structures_mesh": -0.47, "parting_N1–H4_Å": 3.11, "forming_H4–O5_Å": 0.97, "bonded": "N to 1 Si; O to 1 Si"}}, "at_the_top": {"bonds_to_the_slab_Å": {"N1–Si(s)": [1.89], "O5–Si(s)": [1.59]}, "own_bonds_Å": {"N1–H2": 1.03, "N1–H3": 1.03, "N1–H4": 1.17}, "bader_charge_e": -1.44, "bader_charges_e": {"N1": -1.34, "H2": 0.39, "H3": 0.39, "H4": 0.54, "O5": -1.42}, "work_function_eV": {"clean": 4.84, "with_it": 4.73}, "largest_move_of_a_slab_atom_Å": 0.36, "wavenumbers_cm-1": "103i 106 137 195 410 467 724 782 875 1160 1433 1540 1584 3336 3415", "structure_Å": "N1 0.00 0.00 2.00; H2 -0.77 0.56 2.38; H3 0.83 0.16 2.59; H4 -0.31 -1.12 2.03; O5 -0.75 -2.47 1.88; Si(s) 0.31 0.34 0.16; Si(s) -0.97 -2.85 0.35"}}, "notes": ["In rev-vdW-DF2, r²SCAN+rVV10, optB88-vdW, RPBE the top lies below the reactants or the products, so the barrier is only the rise to the higher of those."], "notes_on_the_results": {"doubts": ["The minimum just before the top, with the reactants side by side, lies 0.59 eV below them apart, so the barrier from there is that much higher."]}, "run_times": ["a search for a fragment's poses with the learned potential PET-MAD (100 atoms): 235 s on 16 vCPUs (Intel Xeon).", "a search for a step's saddles with the learned potential PET-MAD (101 atoms): 869 s on 16 vCPUs (AMD EPYC).", "rev-vdW-DF2 search for a saddle and its ends in our DFT code, with the learned potential PET-MAD choosing the steps (101 atoms): 874 s on 16 vCPUs (Intel Xeon).", "rev-vdW-DF2 relaxation of a slab in our DFT code (96 atoms): 34 s on 16 vCPUs (AMD EPYC).", "rev-vdW-DF2 single point on a slab in our DFT code, with a search for lower electronic states, 3 runs (96 to 101 atoms): 20 to 328 s each on 16 vCPUs (AMD EPYC, Intel Xeon).", "r²SCAN+rVV10 single point on a slab in our DFT code, with a search for lower electronic states, 2 runs (96 to 101 atoms): 98 to 127 s each on 16 vCPUs (AMD EPYC).", "optB88-vdW single point on a slab in our DFT code, with a search for lower electronic states, 2 runs (96 to 101 atoms): 34 to 39 s each on 16 vCPUs (AMD EPYC).", "RPBE single point on a slab in our DFT code, with a search for lower electronic states, 2 runs (96 to 101 atoms): 19 to 34 s each on 16 vCPUs (AMD EPYC, Intel Xeon).", "searches for saddles and their ends with a learned potential, and not DFT (101 atoms): 28 s on one shared H100.", "rev-vdW-DF2 force constants of an adsorbate by finite differences in our DFT code (101 atoms): 1,566 s on 16 vCPUs (Intel Xeon)."]}